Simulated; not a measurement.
{"formula": "Ni(SO4)2", "space_group": "C2/m", "property": "magnetic ground state among collinear orders", "method": {"name": "r²SCAN+U+rVV10 (U = 2.4 eV on Ni)", "program": "dft", "known_error": "On oxides and halides with a U in our tests, it told rightly whether a magnet has a net moment or is an antiferromagnet in 158 of 184, missed measured ordered moments by 0.3 μB on average, and gave an order to 10 of 11 that really have none. Its competing phases and elements may have used one too. Put on one zero, their energies agreed within 0.13 meV per atom in nine of ten, but about one magnetic run in fifty ended in another state."}, "notes": ["The moments are spins alone, and a site's is that within a sphere whose radius is about 0.4 of its atom's shortest bond.", "A label such as O1 counts that element's sites, in the structure's order.", "In our tests on oxides, the gap in r²SCAN with a U missed measured ones by 0.5 eV on average, and was about as often too wide as too narrow."], "caution": "Some of these results are doubtful; see the notes after them.", "structure": {"cell": {"a": 9.042, "b": 6.762, "c": 4.443, "beta": 98.87}, "sites": [["Ni", "2a", 0, 0, 0], ["S", "4i", 0.195, 0, 0.6549], ["O", "4i", 0.1707, 0, 0.3143], ["O", "4i", 0.353, 0, 0.7486], ["O", "8j", 0.1108, 0.1691, 0.7772]], "relaxed_in": "r²SCAN+U+rVV10 (U = 2.4 eV on Ni)", "starting_structure": "a calculated one from the Alexandria database"}, "values": {"magnetic_order": "ferrimagnetic", "kind_of_order_is_decided_in_this_method": false, "net_moment_μB_per_formula_unit": 0.0, "site_moments_μB": {"Ni": 0.61, "O1": -0.07, "O2": -0.08, "O3": -0.05}, "list_of_orders": [{"order": "parallel spins on Ni", "energy_meV_per_magnetic_atom": 0}, {"order": "spins opposed in none of the Ni–Ni pairs at 4.44 Å and half at 5.65 Å", "energy_meV_per_magnetic_atom": 0.4}, {"order": "spins opposed in none of the Ni–Ni pairs at 4.44 Å and all at 5.65 Å", "energy_meV_per_magnetic_atom": 0.6}, {"order": "spins opposed in all of the Ni–Ni pairs at 4.44 Å and none at 5.65 Å", "energy_meV_per_magnetic_atom": 2.7}]}, "ground_state": {"method": "r²SCAN+U+rVV10", "program": "dft", "energy_above_hull_meV_per_atom": 189}, "notes_on_the_results": {"notes": ["By their coarse meshes of k-points, the list's energies can be several meV off.", "The crystal's relaxation moved far from the starting structure.", "The magnetic order is undecided, since the lowest states are too close to rank with confidence. The values are for one of them. The sites' moments are cancelled by an opposed spin that is spread over the other atoms and between them.", "This is the lowest state found from seven collinear starts. The list's distances and energies, per Ni, are from rougher runs with fewer k-points, on the structure relaxed from parallel spins. In the rougher runs, an opposed order at +3.1 meV per Ni has a gap in r²SCAN+U+rVV10 that is 0.19 eV wider than parallel spins'. The list leaves out further states, from +2.9 up.", "A run that starts from free atoms' orbitals, with high parallel spins, ends instead in a metal. That lies 14 meV per atom above the lowest state that a search of the orbitals finds, with both on a starting guess that a learned potential had relaxed and DFT hadn't."]}}